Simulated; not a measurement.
{"formula": "HfCo3Si2", "space_group": "C2/m", "property": "orbital make-up of the electronic states", "method": {"name": "r²SCAN, with Löwdin's projections of the states", "program": "our DFT code", "known_error": "In our tests on 61 crystals, our DFT code and VASP agreed within 0.05 eV on a centre and 1 point on a share nine times in ten, but another choice of orbitals often changes a share by 10 to 60% of itself, and typically moves a centre by 0.1 eV, or by 0.3 for an early metal's d and 0.7 for a metal's p."}, "notes": ["Our DFT code projects the states on free atoms' orbitals, made orthogonal by Löwdin's method, and our own script averages over energy, so counts and shares are approximate.", "A shell's centre is the mean energy of the middle 80% of its filled states, over all its element's atoms, and its marks are the means around their 10% and 90% points. Its count includes its share of the bonds, so a formally empty shell has one too.", "Energies are from the Fermi level, and states are counted down to −12 eV, or −17 for Hf 5d and Si 3p. A shell may have gaps between its marks, so its centre is a mean and needn't be a level. Weight in a distant band can pull a mark far out, and the centre too.", "Densities of states are of both spins, and are converged to about 5%, except beside narrow peaks and in dips. Those at the Fermi level are averaged over about 0.1 eV, so beside a steep edge they take in its tail.", "The rest of the states lies in shells that aren't named, such as most elements' outer s, or in no orbital, as between the atoms. Most metals' empty p shells aren't projected on, so their neighbours' counts and shares take in part of that weight.", "These states are calculated without spin–orbit coupling, which would split Hf 5d.", "The remaining notes are on the crystal's structure and ground state.", "r²SCAN puts the magnetic metals Cr, Fe and Co too low in energy beside many of their compounds, so one that has been made can seem unstable, most of all where that element is among its competing phases.", "r²SCAN can give a metal moments that are too large, or that the real one lacks, and can choose the wrong order."], "caution": "The crystal's structure or ground state is in some doubt; see the notes after the results.", "values": {"filled_shells": {"Hf 5d": {"electrons_per_atom": 3.2, "centre_eV": -2.91, "lower_mark_eV": -7.3, "upper_mark_eV": -0.6}, "Co 3d": {"electrons_per_atom": 8.0, "centre_eV": -2.1, "lower_mark_eV": -4.2, "upper_mark_eV": -0.7}, "Si 3p": {"electrons_per_atom": 3.0, "centre_eV": -4.16, "lower_mark_eV": -6.8, "upper_mark_eV": -1.5}}, "states_at_the_fermi_level_per_eV_per_atom": 0.41, "mean_states_per_eV_per_atom_in_ranges_from_the_fermi_level": {"−1.5 to 0 eV": 1.16, "−0.3 to 0 eV": 0.52, "0 to 0.3 eV": 0.44, "0 to 1.5 eV": 0.54}, "shares_at_the_fermi_level_percent": {"Co 3d": 69, "Hf 5d": 15, "Si 3p": 10, "the rest": 6}, "states_at_the_fermi_level_per_eV_per_atom_of_its_element": {"Hf 5d": 0.37, "Co 3d": 0.56, "Si 3p": 0.12}}, "structure": {"cell": {"a": 14.757, "b": 3.639, "c": 8.904, "beta": 108.18}, "sites": [["Hf", "2a", 0, 0, 0], ["Hf", "4i", 0.1557, 0, 0.6921], ["Co", "2d", 0, 0.5, 0.5], ["Co", "4i", 0.0449, 0, 0.3329], ["Co", "4i", 0.2151, 0, 0.3938], ["Co", "4i", 0.3211, 0, 0.0303], ["Co", "4i", 0.3796, 0, 0.8046], ["Si", "4i", 0.2007, 0, 0.1358], ["Si", "4i", 0.3619, 0, 0.5483], ["Si", "4i", 0.4632, 0, 0.2228]], "relaxed_in": "r²SCAN", "starting_structure": "a calculated one from the Alexandria database"}, "ground_state": {"method": "r²SCAN", "program": "our DFT code", "energy_above_hull_meV_per_atom": 39, "magnetic_order": "antiferromagnetic"}, "notes_on_the_results": {"notes": ["Within 1.5 eV of the Fermi level the density of states, per eV and atom and averaged over about 0.1 eV, is highest (1.69) at −1.10 eV. Within 1.5 eV of the Fermi level it is lowest (0.41) at −0.05 eV.", "The remaining notes are on the crystal's structure and ground state.", "In its magnetic order, a distortion shifts atoms by up to 0.01 Å, which is averaged out in the structure that is given."]}, "run_times": {"this_property": ["Our DFT code, r²SCAN single point with density of states (36 atoms, 5×5×5 k-mesh, 800-point k-mesh for the density of states, spin-polarised): 17 min on 16 vCPUs (Intel Xeon)."]}}